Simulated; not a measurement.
{"material": "amorphous In₆₄Zn₂₃W₁₃ oxide", "nominal_atomic_percent": {"In": 24.81, "O": 61.24, "W": 5.04, "Zn": 8.91}, "how_its_cells_were_made": "The learned potential PET-MAD-S 1.6 cooled 6 melts of about 100 atoms (starting temperature 2900 to 3600 K) at 65 to 78 K/ps, with its pressure corrected to DFT's, to 45% of their starting temperature, and then to 300 K in a few ps. VASP, in r²SCAN+rVV10 without spin, then relaxed each glass's atoms and volume at 0 K. Springs kept the hot anions from pairing. So fast a quench leaves more disorder than a real glass has, and the composition may really crystallise or unmix.", "cell": "Number 6 of 6. One cell's values scatter about the glass's.", "atoms_in_the_cell": {"In": 24, "O": 60, "W": 5, "Zn": 9}, "structure": {"method": "A learned potential's quench, last relaxed in r²SCAN+rVV10 by our DFT code.", "cubic_cell_side_angstrom": 10.85, "positions_angstrom": {"In": [[9.85, 4.23, 10.41], [10.61, 7.76, 4.67], [0.45, 7.94, 7.59], [5.66, 2.71, 1.45], [6.32, 7.96, 3.24], [3.71, 8.62, 6.37], [1.71, 5.52, 5.75], [8.96, 2.01, 7.72], [1.1, 9.99, 2.29], [0.23, 6.58, 1.6], [9.07, 10.6, 4.98], [1.64, 0.29, 6.95], [9.06, 5.18, 6.94], [9.23, 2.0, 1.9], [7.08, 10.71, 10.47], [3.19, 7.54, 3.38], [1.17, 3.15, 8.11], [6.87, 2.62, 4.88], [10.65, 0.42, 10.13], [9.21, 7.43, 10.0], [3.66, 0.59, 3.88], [4.11, 3.09, 6.74], [5.99, 0.23, 7.42], [3.66, 5.9, 8.67]], "O": [[4.92, 4.09, 8.45], [3.91, 8.9, 10.2], [5.42, 1.56, 6.03], [8.71, 0.46, 9.27], [4.31, 6.68, 6.86], [1.7, 7.69, 5.88], [10.2, 2.32, 0.1], [2.88, 5.64, 4.13], [10.53, 6.0, 5.74], [10.82, 6.0, 10.55], [10.57, 2.93, 3.34], [5.28, 4.12, 5.32], [7.1, 6.22, 4.32], [8.14, 5.45, 9.86], [2.0, 7.27, 9.03], [2.89, 1.79, 7.88], [7.15, 6.42, 1.64], [3.72, 2.29, 0.45], [3.2, 9.75, 2.55], [6.04, 4.26, 0.07], [7.02, 5.51, 7.47], [1.97, 0.0, 10.18], [7.31, 1.45, 1.07], [9.48, 7.92, 1.1], [6.32, 9.7, 1.33], [0.18, 0.92, 5.36], [8.01, 0.32, 6.72], [4.17, 4.13, 2.02], [10.8, 9.17, 9.32], [1.45, 8.55, 0.64], [9.58, 6.23, 3.25], [3.35, 5.5, 10.76], [1.68, 1.08, 3.1], [10.06, 3.85, 8.31], [4.7, 7.36, 1.93], [5.53, 9.14, 7.29], [2.26, 9.46, 7.93], [7.67, 8.85, 9.36], [5.56, 6.44, 9.58], [8.44, 3.29, 6.11], [1.17, 7.67, 3.05], [10.39, 9.57, 3.68], [3.0, 10.47, 5.55], [4.74, 8.29, 4.53], [10.17, 10.84, 1.36], [2.89, 2.58, 4.7], [7.38, 3.0, 8.82], [1.45, 4.51, 1.79], [9.57, 6.94, 8.03], [8.25, 1.28, 3.75], [1.72, 3.45, 10.11], [9.96, 9.19, 6.38], [5.43, 0.58, 9.38], [0.16, 1.25, 8.08], [5.38, 1.44, 3.19], [7.71, 9.43, 3.64], [0.81, 3.45, 5.83], [8.93, 4.27, 1.58], [2.51, 4.61, 7.43], [6.98, 3.83, 3.12]], "W": [[0.93, 2.26, 4.42], [2.15, 8.95, 9.88], [8.01, 5.36, 2.77], [6.63, 4.57, 9.15], [2.73, 3.99, 0.67]], "Zn": [[9.04, 9.36, 2.16], [8.89, 9.69, 8.0], [4.0, 4.13, 3.89], [3.58, 1.2, 9.7], [6.11, 7.95, 8.62], [4.48, 9.23, 1.17], [5.28, 6.05, 0.66], [5.82, 5.92, 5.9], [6.83, 0.2, 2.73]]}}, "density": {"method": "The volume that VASP's r²SCAN+rVV10 gave after the learned potential's quench.", "known_error": "It was 4% from the measured density (root mean square) in 45 oxide glasses and dense films.", "g_per_cm3": 6.79}, "thermal_conductivity": {"method": "Calculated by the harmonic theory of Allen and Feldman, in r²SCAN+rVV10 without spin, by our plane-wave PAW DFT code. That relaxed the cell's atoms again at its volume, to 0.003 eV/Å, and found its force constants by perturbation theory, at 500 eV and Γ. They were interpolated to 4×4×4 wavevectors, with the long-ranged forces of the Born charges. A mode's diffusivity sums its couplings to the others by the heat flux, and we gave that sum's delta function a Gaussian's standard deviation of 0.98 meV, which is four spacings of the lower half of the modes. The modes have Bose–Einstein statistics, and the structure is frozen at every temperature. Anharmonicity, the long free paths of sound waves, any electrons' heat and a film's interfaces are left out.", "known_error": "It usually reads low, and it failed its check on films. For about 55 bulk oxide glasses at room temperature, it gave a median 0.8 of the measured value, and 0.65 to 1.1 for eight in ten. About a quarter of those were measured as diffusivities, which we multiplied by our own heat capacities. For 19 oxide and nitride films the median was 0.8 too, but that range was 0.5 to 1.6, and it predicted the changes between one laboratory's films no better than assuming none. In–Zn and In–Ga–Zn oxides read 0.45 to 0.75, and no oxide of Hf or Zr could be checked. Other temperatures are nearly unchecked, and the cold values can be much lower still, as Si₃N₄'s was at 100 K.", "at_300_k_w_per_m_k": 0.717, "along_x_y_and_z_at_300_k_w_per_m_k": [0.723, 0.687, 0.743], "by_temperature_w_per_m_k": {"100 K": 0.421, "150 K": 0.541, "200 K": 0.623, "250 K": 0.679, "300 K": 0.717, "400 K": 0.765, "500 K": 0.791, "600 K": 0.806}}, "dielectric_response": {"method": "Perturbation theory in r²SCAN+rVV10 by our DFT code, on a shifted 2×2×2 mesh, with the ions' part from the harmonic modes at Γ. One soft mode can dominate that part in a cell.", "known_error": "These weren't themselves checked against measurements. In 356 oxide cells both constants were a median 2% above those of a method in VASP, whose static constant erred by about 25% against measured oxides. That one was 1.6 to 1.8 times too high for five of nine films with much La or Zr, and only 0.4 to 0.6 of the four highest measured constants, those of Nb₂O₅, SrTa₂O₆, LaLuO₃ and a bismuth borate.", "electronic_dielectric_constant": 4.39, "static_dielectric_constant": 16.6, "mean_born_charges_e": {"In": 3.35, "O": -2.15, "W": 5.82, "Zn": 2.19}}, "run_times": ["r²SCAN+rVV10 relaxation, perturbation theory with a field and Allen–Feldman sums in our DFT code (98 atoms): 612 s on 16 vCPUs (AMD EPYC)."]}